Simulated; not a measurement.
{"material": "amorphous In₆₆Sn₂₃Zr₁₁ oxide", "nominal_atomic_percent": {"In": 24.72, "O": 62.55, "Sn": 8.61, "Zr": 4.12}, "how_its_cells_were_made": "The learned potential PET-MAD-S 1.6 cooled 6 melts of about 97 atoms (starting temperature 3600 to 4200 K) at 80 to 280 K/ps, with its pressure corrected to DFT's, to 45% of their starting temperature, and then to 300 K in a few ps. VASP, in r²SCAN+rVV10 without spin, then relaxed each glass's atoms and volume at 0 K. Springs kept the hot anions from pairing. So fast a quench leaves more disorder than a real glass has, and the composition may really crystallise or unmix.", "cells": 6, "density": {"method": "The volume that VASP's r²SCAN+rVV10 gave after the learned potential's quench.", "known_error": "It was 4% from the measured density (root mean square) in 45 oxide glasses and dense films.", "g_per_cm3": 6.67}, "thermal_conductivity": {"method": "Calculated by the harmonic theory of Allen and Feldman, in r²SCAN+rVV10 without spin, by our plane-wave PAW DFT code. That relaxed each cell's atoms again at its volume, to 0.003 eV/Å, and found its force constants by perturbation theory, at 500 eV and Γ. They were interpolated to 4×4×4 wavevectors, with the long-ranged forces of the Born charges. A mode's diffusivity sums its couplings to the others by the heat flux, and we gave that sum's delta function a Gaussian's standard deviation of 1 to 1.1 meV, which is four spacings of the lower half of the modes. The modes have Bose–Einstein statistics, and the structure is frozen at every temperature. Anharmonicity, the long free paths of sound waves, any electrons' heat and a film's interfaces are left out.", "known_error": "It usually reads low, and it failed its check on films. For about 55 bulk oxide glasses at room temperature, it gave a median 0.8 of the measured value, and 0.65 to 1.1 for eight in ten. About a quarter of those were measured as diffusivities, which we multiplied by our own heat capacities. For 19 oxide and nitride films the median was 0.8 too, but that range was 0.5 to 1.6, and it predicted the changes between one laboratory's films no better than assuming none. In–Zn and In–Ga–Zn oxides read 0.45 to 0.75, and no oxide of Hf or Zr could be checked. Other temperatures are nearly unchecked, and the cold values can be much lower still, as Si₃N₄'s was at 100 K.", "numerical_tests": "In tests on three to fourteen oxide cells each, other k-points, a higher cutoff or HSE06 moved the value at 300 K by under 2%. Twice the atoms moved Al₂O₃'s by 2%, and SiO₂'s by −1 ± 8%. VASP's force constants, with our own sum, agreed within 3% in two cells.", "at_300_k_w_per_m_k": 0.827, "its_standard_error_over_the_cells": 0.02, "by_cell_at_300_k_w_per_m_k": {"1": 0.824, "2": 0.898, "3": 0.777, "4": 0.819, "5": 0.814, "6": 0.831}, "thermal_diffusivity_at_300_k_mm2_per_s": 0.333, "by_temperature_w_per_m_k": {"100 K": 0.449, "150 K": 0.599, "200 K": 0.704, "250 K": 0.777, "300 K": 0.827, "400 K": 0.888, "500 K": 0.921, "600 K": 0.94}}, "minimum_thermal_conductivity": {"method": "Cahill and Pohl's formula, for comparison, with the speeds of sound from Voigt's averages of VASP's r²SCAN+rVV10 elastic constants. For those a learned potential proposed how the ions follow a strain.", "known_error": "For about 75 oxides and nitrides, the value at 300 K was a median 1.0 times the measured one, and 0.7 to 1.6 for eight in ten. Such cells' Young's moduli average about a fifth under the measured ones, so the speeds are probably a tenth low.", "longitudinal_and_transverse_speeds_km_per_s": [5.04, 2.57], "at_300_k_w_per_m_k": 0.92, "at_high_temperature_w_per_m_k": 1.0}, "thermodynamics": {"method": "Our harmonic sums over the same r²SCAN+rVV10 modes of our DFT code, at constant volume.", "known_error": "They weren't checked against measurements. They leave out anharmonicity, expansion, the glass transition and the configurational entropy.", "heat_capacity_j_per_g_k": {"100 K": 0.164, "150 K": 0.241, "200 K": 0.299, "250 K": 0.342, "300 K": 0.372, "400 K": 0.41, "500 K": 0.431, "600 K": 0.444}, "vibrational_entropy_at_300_k_j_per_k_and_mole_of_atoms": 21.5, "zero_point_energy_mev_per_atom": 62.9}, "vibrations": {"method": "Our sums over the same harmonic r²SCAN+rVV10 modes and Allen–Feldman diffusivities of our DFT code, with the cells pooled. A participation ratio is 1 where all atoms share a mode's energy equally.", "known_error": "They weren't checked against measurements. In four cells of various glasses, VASP's wavenumbers agreed within about 5 cm⁻¹ (root mean square). So small a cell describes the lowest band poorly, and overstates a localised mode's participation ratio.", "columns": ["per cent of the modes", "their mean diffusivity in mm²/s", "per cent of the conductivity at 300 K", "their mean participation ratio at Γ", "per cent of the infrared intensity at Γ, by the Born charges of every cell"], "by_wavenumber_per_cm": {"0 to 50": [1.9, 0.794, 5.8, 0.16, 0.2], "50 to 100": [8.7, 0.477, 15.8, 0.27, 1.4], "100 to 150": [11.6, 0.431, 18.7, 0.32, 2.8], "150 to 200": [9.8, 0.4, 14.2, 0.37, 4.9], "200 to 250": [9.1, 0.303, 9.6, 0.38, 6.9], "250 to 300": [7.4, 0.231, 5.8, 0.35, 8.8], "300 to 350": [6.6, 0.233, 4.8, 0.31, 11.0], "350 to 400": [6.5, 0.247, 4.8, 0.28, 13.5], "400 to 450": [6.5, 0.285, 5.1, 0.28, 14.6], "450 to 500": [6.6, 0.284, 4.8, 0.29, 12.7], "500 to 550": [6.6, 0.271, 4.1, 0.28, 8.4], "550 to 600": [5.9, 0.249, 3.1, 0.26, 5.6], "600 to 650": [5.3, 0.206, 2.1, 0.2, 4.3], "650 to 700": [4.2, 0.153, 1.1, 0.15, 2.7], "700 to 750": [2.5, 0.069, 0.3, 0.07, 1.7], "750 to 800": [0.7, 0.023, 0.0, 0.04, 0.5], "850 to 900": [0.1, 0.013, 0.0, 0.01, 0.1]}}, "dielectric_response": {"method": "Perturbation theory in r²SCAN+rVV10 by our DFT code, on a shifted 2×2×2 mesh, with the ions' part from the harmonic modes at Γ. One soft mode can dominate that part in a cell, so these are medians over every cell.", "known_error": "These weren't themselves checked against measurements. In 356 oxide cells both constants were a median 2% above those of a method in VASP, whose static constant erred by about 25% against measured oxides. That one was 1.6 to 1.8 times too high for five of nine films with much La or Zr, and only 0.4 to 0.6 of the four highest measured constants, those of Nb₂O₅, SrTa₂O₆, LaLuO₃ and a bismuth borate.", "electronic_dielectric_constant": 4.4, "static_dielectric_constant": 17.7, "mean_born_charges_e": {"In": 3.31, "O": -2.2, "Sn": 4.06, "Zr": 5.05}}, "notes_on_the_results": {"remarks": ["3 of the 6 melts showed Bragg peaks at first, and ended amorphous only when cooled again, faster."]}, "run_times": ["r²SCAN+rVV10 relaxation, perturbation theory with a field and Allen–Feldman sums in our DFT code, 6 runs (96 to 99 atoms): 522 to 690 s each on 16 vCPUs (AMD EPYC)."]}